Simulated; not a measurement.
{"formula": "Ba2NiRhBi4", "space_group": "Amm2", "property": "plasma frequency and Fermi velocity", "method": {"name": "r²SCAN+rVV10", "program": "The DFT code and BoltzTraP2 26.3.1", "known_error": "In our tests on 28 metals, its plasma frequencies missed the measured ones by 13% in the median and were mostly too high, most of all in the magnets Fe and FeSn, at 1.7 and 2.6 times the measured."}, "notes": ["BoltzTraP2 interpolated the bands from 1050 irreducible k-points. The sums over the Fermi surface are at 300 K, without spin–orbit coupling. The plasma frequency is Drude's, unscreened. All electrons are taken to have one mean free path λ, which isn't calculated. Correlations that make electrons heavier are left out."], "values": {"plasma_frequency_eV": 3.02, "rms_fermi_velocity_1e5_m_per_s": 5.21, "resistivity_times_mean_free_path_1e-16_ohm_m2": 30.1, "lowest_plasma_frequency_eV": 2.26, "highest_plasma_frequency_eV": 3.86, "resistivity_times_mean_free_path_along_best_axis_1e-16_ohm_m2": 19.4, "resistivity_times_mean_free_path_along_worst_axis_1e-16_ohm_m2": 47.5}, "structure": {"cell": {"a": 4.988, "b": 4.949, "c": 18.788}, "sites": [["Ba", "2a", 0, 0, 0], ["Ba", "2b", 0.5, 0, 0.2129], ["Ni", "2a", 0, 0, 0.7971], ["Rh", "2b", 0.5, 0, 0.4162], ["Bi", "2a", 0, 0, 0.3553], ["Bi", "2a", 0, 0, 0.66], ["Bi", "2b", 0.5, 0, 0.5577], ["Bi", "2b", 0.5, 0, 0.8534]], "relaxed_in": "r²SCAN+rVV10", "starting_structure": "a calculated one from the Open Quantum Materials Database"}, "ground_state": {"method": "r²SCAN+rVV10", "program": "dft", "energy_above_hull_meV_per_atom": 26, "magnetic_order": "none"}, "notes_on_the_results": {"notes": ["The plasma frequency is 3.86 eV along b, 2.71 along a and 2.26 along c, with a root mean square of 3.02. On their own k-mesh, these sums have 0.37 states per eV and atom at the Fermi level.", "The resistivity times λ is 19.4 × 10⁻¹⁶ Ω m² along b, 36.7 along a and 47.5 along c, with a harmonic mean of 30.1."]}, "run_times": {"this_property": ["r²SCAN+rVV10 single point with band energies, 7 runs (8 atoms, 216 k-points): from 13 s (bands at 68 k-points) to 39 s (bands at 1,050 k-points) on 16 vCPUs (AMD EPYC), summing to 2.8 min.", "BoltzTraP2, band interpolation and Boltzmann transport, 4 runs (8 atoms, 5 bands): from 3 s (68 irreducible k-points) to 8 s (1,050 irreducible k-points) on 4 vCPUs (AMD EPYC), summing to 19 s.", "Together these used 47 vCPU-minutes."]}}